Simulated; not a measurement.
{"formula": "Cr3Te4", "space_group": "C2/m", "property": "plasma frequency and Fermi velocity", "method": {"name": "r²SCAN+rVV10", "program": "The DFT code and BoltzTraP2 26.3.1", "known_error": "In our tests on 28 metals, its plasma frequencies missed the measured ones by 13% in the median and were mostly too high, most of all in the magnets Fe and FeSn, at 1.7 and 2.6 times the measured."}, "notes": ["BoltzTraP2 interpolated the bands from 2684 irreducible k-points. The sums over the Fermi surface are at 300 K, without spin–orbit coupling. The plasma frequency is Drude's, unscreened. All electrons are taken to have one mean free path λ, which isn't calculated. Correlations that make electrons heavier are left out.", "These are the figures of the magnetic order that is given, and can change much with that order.", "The remaining notes are on the crystal's structure and ground state.", "r²SCAN+rVV10 can give a metal moments that are too large, or that the real one lacks, and can choose the wrong order.", "r²SCAN's large moments on Cr made several metals' volumes over 5% too large in our tests."], "caution": "Some of these results are doubtful; see the notes after them.", "structure": {"cell": {"a": 14.121, "b": 3.978, "c": 6.935, "beta": 118.01}, "sites": [["Cr", "2a", 0, 0, 0], ["Cr", "4i", 0.2591, 0, 0.2777], ["Te", "4i", 0.1209, 0, 0.4532], ["Te", "4i", 0.367, 0, 0.0268]], "relaxed_in": "r²SCAN+rVV10", "starting_structure": "a calculated one from the Materials Project"}, "values": {"plasma_frequency_eV": 2.09, "rms_fermi_velocity_1e5_m_per_s": 3.57, "resistivity_times_mean_free_path_1e-16_ohm_m2": 45.5, "lowest_plasma_frequency_eV": 1.76, "highest_plasma_frequency_eV": 2.31, "resistivity_times_mean_free_path_along_best_axis_1e-16_ohm_m2": 39.9, "resistivity_times_mean_free_path_along_worst_axis_1e-16_ohm_m2": 63.6, "spin_polarisation_of_current_percent": 99}, "ground_state": {"method": "r²SCAN+rVV10", "program": "dft", "energy_above_hull_meV_per_atom": 0, "magnetic_order": "ferromagnetic"}, "notes_on_the_results": {"notes": ["The plasma frequency is 2.31 eV along b, 2.17 at 9° from a and 1.76 at 9° from the normal to the ab plane, with a root mean square of 2.09.", "The resistivity times λ is 39.9 × 10⁻¹⁶ Ω m² along b, 39.9 at 18° from a and 63.6 at 18° from the normal to the ab plane, with a harmonic mean of 45.5.", "The mean plasma frequency is 2.09 eV for the majority spin and 0.13 eV for the minority spin, which add in squares. In these sums the two spins have 0.32 and 0.00 states per eV and atom. With one relaxation time, the current's spin polarisation is 99%, in favour of the majority spin.", "These figures aren't quite converged: between the two densest k-meshes that were used, the lowest, the middle and the highest plasma frequency differ by 0.08, 0.11 and 0.06 eV, and their root mean square by 4%."]}, "run_times": {"this_property": ["r²SCAN+rVV10 single point with band energies, 11 runs (7 atoms, 512 k-points, spin-polarised): from 26 s (bands at 137 k-points) to 2.0 min (bands at 671 k-points) on 16 vCPUs (AMD EPYC), summing to 13 min.", "BoltzTraP2, band interpolation and Boltzmann transport, 4 runs (7 atoms, 10 bands): from 4 s (137 irreducible k-points) to 43 s (2,684 irreducible k-points) on 4 vCPUs (AMD EPYC), summing to 60 s.", "Together these used 3.6 vCPU-hours."]}}